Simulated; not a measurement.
{"formula": "PbTeO3", "space_group": "P4_1", "property": "piezoelectric response", "method": {"name": "r²SCAN, from the Berry phases and stresses of strained cells, the Born charges and the vibrations at Γ, at 0 K", "program": "dft", "known_error": "In our tests of r²SCAN on three crystals like wurtzite, d₃₃ was 2 to 20% from the measured one, and a soft crystal's coefficients, or those whose electrons' and atoms' parts largely cancel, can be much further off."}, "notes": ["The coefficients are the independent ones of one domain, in Voigt's notation, with x along a and y in the plane of a and b. e is for a held strain, and d for a free crystal. Both change sign in the inverted crystal.", "The values leave out spin–orbit coupling.", "The remaining notes are on the crystal's structure and ground state.", "The gap in r²SCAN is typically 20 to 30% too narrow, by our tests.", "With spin–orbit coupling a gap in r²SCAN is usually too narrow, so it needn't be nearer the real one than the gap without."], "structure": {"cell": {"a": 5.363, "c": 11.998}, "sites": [["Pb", "4a", 0.2442, 0.2441, 0], ["Te", "4a", 0.2497, 0.2562, 0.4913], ["O", "4a", 0.018, 0.6143, 0.3387], ["O", "4a", 0.0634, 0.8801, 0.9521], ["O", "4a", 0.1215, 0.4773, 0.5976]], "relaxed_in": "r²SCAN", "starting_structure": "a calculated one from the Materials Project"}, "values": {"largest_longitudinal_e_C_per_m2": 0.16, "largest_longitudinal_d_pC_per_N": 6.8, "largest_shear_d_pC_per_N": 15.1, "size_of_hydrostatic_d_pC_per_N": 8.6, "largest_longitudinal_g_mV_m_per_N": 26.6, "largest_thickness_coupling_k2_percent": 0.2, "largest_shear_thickness_coupling_k2_percent": 2.9, "largest_clamped_film_e31f_C_per_m2": 0.59, "largest_harvesting_figure_GPa": 1.4, "e_C_per_m2": {"e14": 0.05, "e15": 0.39, "e31": -0.55, "e33": 0.16}, "d_pC_per_N": {"d14": 1.9, "d15": 15.1, "d31": -7.7, "d33": 6.8}, "elastic_constants_GPa": {"C11": 53.9, "C12": 34.8, "C13": 19.7, "C33": 67.4, "C44": 25.6, "C66": 34.6, "C16": -7.2}}, "ground_state": {"method": "r²SCAN", "program": "dft", "energy_above_hull_meV_per_atom": 0, "magnetic_order": "none"}, "notes_on_the_results": {"notes": ["The longitudinal e is largest in size along c, at +0.16 C/m². Of that, 0.00 comes from the electrons with the atoms held, and +0.16 from the atoms' shifts, to which the vibration at 47 cm⁻¹ (63% Pb, 27% Te and 10% O, by kinetic energy) gives +0.41.", "A plate's most nearly longitudinal thickness vibration has a coupling k² of up to 0.2%, with the plate's normal along (x, y, z) = (−0.12, 0.83, 0.54). Along it, the static permittivity with the cell held is 23.5, and the stiffness against stretching is 61 GPa. A shear thickness vibration's k² is up to 2.9%, with the normal along any direction normal to c. Its motion is along (x, y, z) = (0.00, 0.00, 1.00) if the normal lies along x, with an e of 0.39 C/m² in size and a stiffness at zero field of 25.6 GPa. The static permittivity along that normal is 21.8.", "In a film that its substrate holds in the plane, the transverse coefficient e₃₁,f, which is the charge on its faces for a stretch in the plane, is up to 0.59 C/m² in size, with the film's normal along c. With that normal, e₃₁,f is −0.59 C/m² for any stretch in the plane. Of the −0.59, +0.13 comes from the electrons with the atoms held, and −0.72 from the atoms' shifts, to which the vibration at 72 cm⁻¹ (47% Te, 34% Pb and 19% O, by kinetic energy) gives −0.68. The harvesting figure e₃₁,f²/ε is up to 1.4 GPa, with the normal along (x, y, z) = (0.30, 0.00, 0.95), where the film's relative permittivity is 27.3.", "In size, the largest longitudinal d is 6.8 pC/N, along c. The largest voltage coefficient g of a plate with electrodes on its faces, which is d over the free crystal's permittivity, both along its normal, is 26.6 mV m/N, along c. The largest shear coefficient of any cut is 15.1 pC/N in size, with the field along any direction normal to c, and the shear in a plane that contains the field. The hydrostatic coefficient, which is the polarisation that an equal pressure on all sides gives, is 8.6 pC/N in size. For a field along the polar axis, in whichever sense gives the larger result, the least of the three principal strain coefficients is −6.8 pC/N."]}, "run_times": {"this_property": ["r²SCAN DFPT Γ-point phonons, permittivity and Born charges with their ground state (20 atoms, 36 k-points, further k-points of its own for the field's response): 4.5 min on 4 vCPUs (Intel Xeon Platinum 8375C).", "r²SCAN single point with Berry-phase polarisation, 5 runs (20 atoms, 75 k-points): 90 s to 2.5 min each on 4 vCPUs, summing to 9.4 min.", "Together these used 56 vCPU-minutes."]}}